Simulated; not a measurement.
{"formula": "Ba2SrAl2Si2", "space_group": "Immm", "property": "Bader charges", "method": {"name": "r²SCAN, with Bader's analysis of the density", "program": "our DFT code", "known_error": "In our tests on over 100 crystals, our DFT code's and VASP's mean charges of an element differed by 0.01 e in the median, and by about 0.3 e at most, in perchlorates, where our DFT code's match a calculation with all the electrons."}, "notes": ["A Bader charge is not an oxidation state: in a salt it's usually smaller, and in an alloy it also counts how the atoms share the space.", "Our own script averages the atoms' charges, and gives any maximum of the density on a bond between two like atoms of a non-metal or metalloid to those atoms.", "Electrons between the atoms, as in an electride, count as an atom's unless the density has a maximum there."], "caution": "Some of these results are doubtful; see the notes after them.", "structure": {"cell": {"a": 4.265, "b": 4.972, "c": 19.987}, "sites": [["Ba", "4i", 0, 0, 0.184], ["Sr", "2b", 0, 0.5, 0.5], ["Al", "4j", 0.5, 0, 0.4363], ["Si", "4i", 0, 0, 0.3689]], "relaxed_in": "r²SCAN", "starting_structure": "a calculated one from the Open Quantum Materials Database"}, "values": {"mean_charges_e": {"Ba": 1.13, "Sr": 1.35, "Al": null, "Si": -2.24}, "mean_basin_volumes_Å3": {"Ba": 31.7, "Sr": 21.5, "Al": 19.2, "Si": 42.4}, "electrons_outside_the_atoms_per_formula_unit": null}, "ground_state": {"method": "r²SCAN", "program": "our DFT code", "energy_above_hull_meV_per_atom": 1, "magnetic_order": "none"}, "notes_on_the_results": {"notes": ["The density has maxima away from the nuclei, whose 0.51 electrons per formula unit belong to no atom.", "Some are so faint that a small change of the density could remove them. Al has +0.69 e with them and about +0.44 without, so its charge is not settled."]}, "run_times": {"this_property": ["Our DFT code, r²SCAN single point with Bader charges (7 atoms, 480 k-points): 20 s on 4 vCPUs (AMD EPYC)."]}}